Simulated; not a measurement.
{"formula": "Rb2AgSc3F12", "space_group": "R-3m", "property": "electric field gradients and quadrupole couplings", "method": {"name": "r²SCAN", "program": "dft", "known_error": "In our tests on 74 crystals, 83 quadrupole couplings of various elements lay typically 10% from the measured ones, and within 25% four times in five, though small ones can be far off."}, "notes": ["The gradients are for atoms at rest. Vzz is the tensor's principal value of largest size. A coupling is the size of eQVzz/h, for the isotope's tabulated quadrupole moment Q (Stone, IAEA, INDC(NDS)-0833, 2021). A site's number counts its element's sites in the structure's order.", "The remaining notes are on the crystal's structure and ground state.", "r²SCAN puts Cu's and Ag's filled d levels too high, so such a compound's gap is typically 1 to 2 eV too narrow, and can close."], "structure": {"cell": {"a": 7.777, "c": 17.775}, "sites": [["Rb", "6c", 0, 0, 0.3753], ["Ag", "3a", 0, 0, 0], ["Sc", "9d", 0.5, 0, 0.5], ["F", "18h", 0.1269, 0.8731, 0.1632], ["F", "18h", 0.1616, 0.8384, 0.7227]], "relaxed_in": "r²SCAN", "starting_structure": "a calculated one from the Alexandria database"}, "values": {"sites": {"Rb": {"Vzz_1e21_V_per_m2": 0.59, "asymmetry": 0.0, "isotope": "87Rb", "quadrupole_coupling_size_MHz": 1.9, "highest_NQR_line_MHz": 0.952}, "Ag": {"Vzz_1e21_V_per_m2": 9.31, "asymmetry": 0.0}, "Sc": {"Vzz_1e21_V_per_m2": -4.55, "asymmetry": 0.37, "Vzz_axis": "along c (towards a neighbouring F)", "isotope": "45Sc", "quadrupole_coupling_size_MHz": 24.2, "highest_NQR_line_MHz": 5.12}, "F1": {"Vzz_1e21_V_per_m2": 4.04, "asymmetry": 0.73}, "F2": {"Vzz_1e21_V_per_m2": -2.32, "asymmetry": 0.64}}}, "ground_state": {"method": "r²SCAN", "program": "dft", "energy_above_hull_meV_per_atom": 48, "magnetic_order": "none"}, "run_times": {"this_property": ["r²SCAN single point with electric field gradients (18 atoms, 5×5×5 k-mesh): 20 s on 4 vCPUs (Intel Xeon)."]}}